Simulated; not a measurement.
{"what": "the W 4f XPS line, atom by atom", "series": ["the W 4f line in this stack, by the atom's bonds and depth, with typical atoms of the commonest and the most unlike bondings"], "stack": "amorphous HfO₂ on monolayer WSe₂", "model": "The clean cell has 210 atoms and is 13.2 × 11.4 Å in the plane. It repeats 6 Å of monolayer WSe₂ and 14 Å of amorphous HfO₂, with no vacuum. The periodic stack alternates unstrained monolayer WSe₂ with amorphous HfO₂, whose outermost O atoms are 12 Å apart, across van der Waals gaps. Two Se atoms have weak bonds, of 3.2 and 3.3 Å, to exposed Hf. The oxide's faces have 2.7 hydroxyl groups per nm². The oxide was melted and quenched alone, between flat walls, on the learned potential NEP89, and then annealed on the learned potential PET-MAD, while a restraint kept the film from polarising along the normal. This one was chosen from 8 that r²SCAN+rVV10 relaxed, by their energies, gaps, built-in fields and odd coordinations. r²SCAN+rVV10 aged it by keeping whichever of 126 local disturbances lowered it, and relaxed its atoms and its period. It is one model of many possible local structures.", "method": "XPS binding energies by ΔSCF in VASP 6.6.1, with plane waves to 420 eV and PAW potentials, in the screened hybrid HSE06, the meta-GGA r²SCAN and the GGA PBEsol, each self-consistent. A binding energy is the total energy with one core electron taken from one atom, less the ground state's, with the atoms held. The valence electrons relax about the hole. The hole is spherical and has no spin, and the other core electrons are frozen, so there are no multiplets, spin–orbit splittings, satellites or widths. The structures were relaxed beforehand in our DFT code's HSE06 with D3(BJ). The runs have the one k-point (¼, ¼, ¼). The electron leaves the cell, and the hole's periodic images are removed by this study's own solution of Komsa and Pasquarello's model, with the layers' calculated optical permittivities. That leaves a lone hole at its nearest interface, with the thick layer on each side going on for ever, and with any layer of under 8.5 Å between them as it is. No layer has free carriers. That model has 0.9 Å of vacuum on each side of the monolayer, which best fitted the calculated potential about holes in such stacks. The PAW files are H, Hf_sv_GW, O, Se_GW and W_sv_GW. VASP's warning from BRMIX comes once, as a charged cell's run starts from neutral atoms' densities, and is harmless there. Where mixing didn't settle, a run went on by direct minimisation, and any error from FEXCP is that first try's.", "known_errors": "Against measurements, this study's HSE06 values (r²SCAN's at metals) were off on average by 0.32 eV (28.4%) in 55 shifts of atoms at interfaces or defects (with the right sign in 50 of the 51 of 0.3 eV or more), 0.33 eV (12.1%) in 16 shifts between layers (with the right sign in 16 of the 16 of 0.3 eV or more) and 0.42 eV (42% of a typical shift of 1 eV) in 38 lines counted from another element's or from a metal's Fermi level. Our marks are 25% with nine right signs in ten for each of the first two groups, and 0.5 eV for the third. By those, the first misses. Without GeO₂'s values, whose miss led us to change Ge's PAW file, the first group was 0.29 eV (26.6%) off, and the first misses. 49 more measured values have no calculated one. A measured peak's assignment to a bonding is itself often inferred, and some were measured on another shell, as Ga's and Ge's 3d. Of the shifts in the first two groups, W's 3 were 0.08 eV (22%) off, too small. As a test of the frozen core, HSE06's shifts between gas molecules were set against all-electron ΔSCF in PySCF: W 4f was, in one shift, 0.20 eV (5%) too large. In r²SCAN, a cell of twice the area moved six shifts in three clean stacks by up to 0.04 eV (4% of a shift of 1 eV), and a 4 × 4 mesh of k-points by up to 0.01. A shift between two layers includes this model's interface dipole. Its error can only be judged from the band offsets, which have the functional's own error too.", "conventions": "A shift is positive where the binding energy is higher, and counts from a layer's mean line in the clean stack: W 4f from that of the monolayer WSe₂. A mean line is that of the layer's regular inner atoms, with their mean initial state and the mean screening of up to three of them. A shift's initial-state part is that of the core's Kohn–Sham level in the ground state, and its final-state part is the rest, which comes from how the hole is screened. Each binding energy is calculated as a difference from the same line in a gas, and put on an absolute scale by the measured W 4f₇/₂ at 37.92 eV in W(CO)₆ (as given in Chen, Lawrence Berkeley Laboratory preprint LBL-11443, 1980). A shift uses no measured value. The valence edge of monolayer WSe₂ is the lone sheet's, at the layer's middle in the clean stack, in each functional's own bands, and a crystal's includes spin–orbit coupling. Its distance from this cell's last filled level is our DFT code's, with r²SCAN's for PBEsol. A measurement from the Fermi level is higher by that level's height over the edge. An IAO charge is an atom's charge in our DFT code's intrinsic atomic orbitals, in HSE06, without the hole. Atoms keep their numbers in the clean stack. A depth counts from the plane that divides two layers, which an interface's own atoms can lie on either side of. Interface 1 is monolayer WSe₂ under amorphous HfO₂. Interface 2 is monolayer WSe₂ over amorphous HfO₂.", "mean_lines": [{"line": "W 4f", "layer": "monolayer WSe₂", "inner_atoms": 16, "of_which_a_hole_counts_in_the_mean": 1, "shift_eV": "the zero", "W 4f₇/₂ binding energy from the valence edge of monolayer WSe₂, eV": {"HSE06": 31.66, "r²SCAN": 31.52, "PBEsol": 31.54}, "standard_deviation_of_their_initial_state_shifts_in_PBEsol_eV": 0.06, "slope_of_the_layer's_initial_state_shifts_along_z_in_PBEsol_eV_per_nm": 0.05, "part of the line that is screening by the other layers, in the continuum model, eV": 0.11}], "atoms_with_a_hole": [{"atom": "W42", "place": "3.2 Å into the monolayer WSe₂ from interface 2", "bonds_angstrom": {"Se44": 2.51, "Se36": 2.516, "Se33": 2.521, "Se34": 2.521, "Se43": 2.526, "Se37": 2.532}, "iao_charge": 0.32, "W 4f shift, eV": {"HSE06": -0.01, "r²SCAN": -0.01, "PBEsol": 0.0}, "parts_of_PBEsol's_shift_eV": {"initial_state": 0.0, "final_state": 0.0}}], "PBEsol's initial-state shifts of all the W atoms, with no hole": [{"layer": "monolayer WSe₂", "bonded_to": "six Se", "atoms": 16, "mean_eV": 0.0, "range_eV": [-0.08, 0.09]}], "median minutes for one hole on 32 CPUs, with each functional starting from the last one's orbitals": {"PBEsol": 3.8, "r²SCAN": 5.8, "HSE06": 36.0}, "run_times": ["single points of the ground state in VASP, in PBEsol, then r²SCAN, then HSE06 (210 atoms): 3,666 s on 32 vCPUs (AMD EPYC).", "single points with a core hole in VASP, in PBEsol, then r²SCAN, then HSE06 (210 atoms): 2,740 s on 32 vCPUs (AMD EPYC)."]}